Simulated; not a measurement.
{"formula": "YCuO2", "space_group": "P6_3/mmc", "property": "point defect", "of": {"defect": "interstitial O"}, "method": {"name": "r²SCAN supercell at one k-point, searched from several starting structures in PBEsol, corrected for its size, and set against HSE06's band edges", "program": "VASP 6.6.1, with our DFT code for the band edges and the permittivity, and pydefect 0.10.1 for the correction", "known_error": "This sort of defect wasn't checked systematically, but donors' levels deeper than 0.1 eV were 0.4 eV from measured ones on average, and anion vacancies' 0.6 eV; formation energies were 0.5 eV off for Schottky and Frenkel pairs, nearly all in halides, and a like calculation of neutral oxygen vacancies was 0.8 eV off."}, "notes": ["Charges from +2 to −2 were calculated, in a supercell of 72 atoms whose images lie 10.6 Å apart. There, at one mean-value k-point, away from Γ, VASP relaxed 17 defect structures with PBEsol, and then, with r²SCAN, the best at each charge that the defect held. A relaxation stops, often at its first step in the second functional, once it is predicted to gain under 4 meV more in the first or 8 meV in the second, and that gain is counted. One that runs out of steps may have up to 50 meV left. The size correction (after Kumagai and Oba) uses a static permittivity of 7.7 to 11.6 by axis.", "Each charge's spin was chosen in PBEsol, at a k-point that splits degenerate levels, so a higher one may be the true one. Only its likeliest places were calculated, so a lower one may have been missed. Only the nearest neighbours are listed, so longer bonds may be left out. HSE06 often makes so wide a gap too narrow, by a few tenths of an eV or, in the widest, by over 2 eV, so levels may lie further from one edge or both than is given, and one just inside the true gap may be missed. The edges' error also passes into the formation energies of charged states, and of those with a shallow or localised carrier.", "The remaining notes are on the crystal's structure and ground state.", "r²SCAN binds monovalent Cu in oxides too weakly against divalent Cu and the metal, by about 0.1 eV for each Cu atom in our test against measurement. So it makes Cu₂O unstable against CuO and Cu, though the real one is stable.", "r²SCAN puts Cu's and Ag's filled d levels too high, so such a compound's gap is typically 0.8 to 1.5 eV too narrow, and can close."], "caution": "Some of these results are doubtful; see the notes after them.", "values": {"host_band_gap_eV": 3.95, "stable_charges": [0, -1, -2], "further_charges_may_be_stable": true, "transition_levels": [{"charges": "0/-1", "above_valence_band_eV": 1.77, "below_conduction_band_eV": 2.18}, {"charges": "-1/-2", "above_valence_band_eV": 2.45, "below_conduction_band_eV": 1.5}], "formation_energy_with_fermi_level_at_valence_band_top_eV": {"0": 0.5, "-1": 2.26, "-2": 4.71}, "formation_energy_with_fermi_level_in_mid_gap_eV": 0.29, "growth_for_these_energies": {"favours_the_defect": "most", "chemical_potentials_from_elements_at_0_K_eV": {"O": -1.54}, "in_equilibrium_with": ["the phases into which the crystal would decompose, in its place", "solid CuO from the Materials Project", "solid Y₂O₃ from the Materials Project"]}, "unpaired_electrons": {"0": 2, "-1": 1, "-2": 0}, "capture_of_a_carrier": {"charge_before": 0, "captures": "electron", "zero_phonon_line_eV": 2.18, "relaxation_energy_eV": 0.55, "mean_phonon_energy_meV": 44, "huang_rhys_factor": 12.5, "classical_barrier_to_nonradiative_capture_eV": 1.21, "emission_peak_if_radiative_eV": 1.63, "emission_width_at_300_K_eV": 0.44}}, "structure": {"cell": {"a": 3.533, "c": 11.329}, "sites": [["Y", "2a", 0, 0, 0], ["Cu", "2c", "1/3", "2/3", 0.25], ["O", "4f", "1/3", "2/3", 0.0904]], "relaxed_in": "r²SCAN", "starting_structure": "a calculated one from the Materials Project"}, "ground_state": {"method": "r²SCAN", "program": "our DFT code", "energy_above_hull_meV_per_atom": 20, "magnetic_order": "none"}, "notes_on_the_results": {"notes": ["Aligned by the mean electrostatic potential, HSE06's valence-band top lies 0.72 eV below r²SCAN's, and its conduction-band bottom 0.22 eV above r²SCAN's, whose gap is 3.00 eV with the supercell's settings. Unless it is said below, a deep level stays put while those edges move, so its depth changes by that edge's shift.", "At a charge of −2, it has 3 Cu at 2.19 Å and 2 Y at 2.29 Å. At a charge of −1, with one unpaired electron and 81% of the atoms' spin on two Cu and one O, it has 3 Cu at 1.98 to 2.35 Å and 2 Y at 2.44 Å. At a charge of 0, with two unpaired electrons and 82% of the atoms' spin on one O and three Cu, it has 3 Cu at 2.00 Å and 2 Y at 2.58 Å. At a charge of +1, with one unpaired electron and 72% of the atoms' spin on three Cu, it has 3 Cu at 1.95 to 1.97 Å and 2 Y at 2.65 Å.", "At a charge of +2 it or the atoms near it can rearrange, but the best such structure that was found misses being stable by 0.59 eV where it comes nearest: it has 3 Cu at 1.89 Å.", "These energies put the crystal 20 meV per atom above its competing phases of other formulas, which is within the functional's error, so it is taken as level with them, which narrows the chemical potentials' range or fixes them. From its element at 0 K, whatever else that would form, it costs 1.54 eV less.", "At a charge of 0 the defect can capture an electron from the conduction-band bottom, which frees 2.18 eV. The atoms then move, by 2.8 amu^½ Å in mass-weighted distance, and give 0.55 eV to phonons, so the emission peaks at 1.63 eV. Of that relaxation, 0.22 eV is the correction for the cell's size, mostly for the ions' polarisation beyond it. The motion and its forces are only those within the cell. By the forces that set off that motion, the phonons' mean energy is 44 meV, and so the Huang–Rhys factor is 12. That makes the band 0.37 eV wide at half its height in the cold, and 0.44 eV at 300 K. The two states' parabolas cross 1.2 eV up, which is the classical barrier to capture without light. Any error in HSE06's gap passes into these energies. Stiff modes rule the phonons' mean energy, so the Huang–Rhys factor is a lower bound. The electron is taken from its band's edge, though by this method it first traps itself in this crystal, by perhaps 0.81 eV, which would lower the zero-phonon line by as much. In our tests in GaN, this method's emission peaks were 0.15 to 0.9 eV too low.", "At a charge of +1, but for the move of the valence-band top to HSE06's, holes are bound hardly more deeply than in the perfect crystal, if at all, and may lie on the host. So that charge isn't counted. Whether a charge more positive than 0 is stable isn't known, since that turns on an energy that this method can't give.", "These numbers aren't settled, and are only for information. With the Fermi level at the valence-band top, the formation energy came out at 0.46 eV at a charge of +2 and −0.13 eV at +1. Counted from the valence-band top, the runs put the level (+1/0) at 0.62 eV.", "O₂ is taken as no richer than at 1000 K and 1 bar, and all else is at 0 K. With the Fermi level less than 1.68 eV below the conduction-band bottom its energy is below zero, so it would form until it had pushed the Fermi level back."]}, "run_times": {"this_property": ["Our DFT code, r²SCAN single point (8 atoms, 98 k-points): 5 s on 4 vCPUs (Intel Xeon 6975P-C).", "Our DFT code, HSE06 single point with band energies (8 atoms, 98 k-points, bands at 2 k-points): 18 s on 16 vCPUs (AMD EPYC).", "Our DFT code, r²SCAN single point with band energies (8 atoms, 192 k-points, bands at 4 k-points): 6 s on 4 vCPUs (AMD EPYC).", "Our DFT code, r²SCAN DFPT Γ-point phonons, permittivity and Born charges with their ground state (8 atoms, 98 k-points, further k-points of its own for the field's response): 65 s on 4 vCPUs (Intel Xeon Platinum 8259CL).", "pydefect, finite-size charge corrections, 22 runs: 2 to 5 s each on 4 vCPUs (AMD EPYC), summing to 67 s.", "Its runs, timed or not, include those on the perfect crystal, and any on an element, but not those behind its hull of competing phases."]}}